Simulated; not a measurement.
{"title": "A matched pair for the selective deposition of Ru: Ru(chd)(CO)₃, with SiMe₂(NMe₂)₂ as the inhibitor, on Ru(0001) and on SiO₂", "precursor": "Ru(chd)(CO)₃ [tricarbonyl(1,3-cyclohexadiene)ruthenium]", "inhibitor": "SiMe₂(NMe₂)₂ [bis(dimethylamino)dimethylsilane]", "co-reactant": "H₂ [hydrogen]", "series": ["Selective deposition: each precursor, after SiMe₂(NMe₂)₂ [bis(dimethylamino)dimethylsilane], on two surfaces. The first is bare Ru(0001), and the second is amorphous SiO₂ with 4.1 OH per nm²", "Selective deposition: Ru(chd)(CO)₃ [tricarbonyl(1,3-cyclohexadiene)ruthenium], after each inhibitor, on two surfaces. The first is bare Ru(0001), and the second is amorphous SiO₂ with 4.1 OH per nm²"], "method": "Plane-wave PAW DFT, on periodic slabs. Learned potentials quenched any glass and proposed the poses and paths, and r²SCAN+rVV10 refined the lowest, so it gives the structures, bond lengths and charges. The other functionals' energies are single points on those structures, with hybrids only where the slab has a gap. A lower pose or path may exist, and only a few sorts of first reaction were searched. On a layer those were up to three sorts at what is left of the surface, and one attack on the inhibitor.", "known_errors": "Such calculations failed our test of whether they predict a measured selectivity. A kinetic rule, which we fixed beforehand, turned their energies into a call of growth on one surface, on the other, or with no selectivity. It was right for 22 of 50 published cases (44%), where always saying “no selectivity” is right for 25. Of the 25 selective cases it got 6 and had 3 backwards, and it called 9 of the other 25 selective. Where all the functionals agreed it was right for 19 of 38. On 24 further cases it got 11, as does that same guess. This tests the slabs, the energies and that rule together, and says nothing of any one energy's accuracy. The simpler comparisons of rates that are given here weren't tested themselves, and neither they nor the methods' agreement should be read as a forecast of whether or where a film grows. Each surface is one small, ideal patch, which is taken to stay as it is. A rate is that of the most reactive site that was found, however scarce, so a face with few such sites can seem as reactive as one with many. Steps, grain boundaries, dirt, later reactions, the precursor's decomposition in the gas and the growth of nuclei are left out, so a ratio of first steps' rates isn't a film's selectivity. This method's transition states missed our check against measurements: r²SCAN+rVV10 put 18 of 19, mostly of small molecules on silicon and metals, lower against the gas than experiments do, and was off by 0.38 eV on average (76% of their mean size, or 3.7 decades in a rate at 250 °C), and rev-vdW-DF2 by 0.30 eV (59%). A second check judged r²SCAN+rVV10's mean errors by pass marks that we fixed beforehand. Its measurements are mostly of small molecules, and its desorptions mostly of weakly bound ones, near 200 K. The 55 free-energy barriers to desorption from metals were 22% off, mostly too high, which passes, but is no better than guessing one value for all (rev-vdW-DF2 was 30% off, mostly too low, and misses). Without Au and Ag r²SCAN+rVV10's error is 32%, which would miss. The 31 on bare oxides and graphite were 18% off, which passes (rev-vdW-DF2 was 29% off, and misses). The 20 prefactors of desorption were 1.5 decades off, mostly too high, which only just passes, but is no better than guessing one value for all. The 16 free-energy barriers to a first reaction on metals were 26% off, mostly too low, which misses (rev-vdW-DF2 was 26% off, mostly too low, and misses). The 14 free-energy barriers to a layer's decomposition on metals were 51% off, mostly too high, which misses, and is no better than guessing one value for all (rev-vdW-DF2 was 50% off, and misses). The worst was four times too high, in a perfect layer that left its fragments no free site, and 3 more layers gave no value. The 10 chances that a precursor reacts at a collision were 4.2 decades off, too high in 8, which misses, and is no better than guessing one value for all (rev-vdW-DF2 was 4.0 decades off, too high in 8, and misses). About half of those references are our estimates from the dose that saturates a face, whereas the calculation is for its best site. The 12 chances that H₂ or CH₄ reacts at a collision with a metal were 1.6 decades off, too high in 12, which passes (rev-vdW-DF2 was 1.0 decades off, too high in 10, and passes). The 43 full layers' densities were 27% off, which misses. On metals the outcome was right for 42 of 43 molecules that react on heating, and 18 of 27 that leave whole, which misses. Another 5 of its slowest cases hadn't ended. No rate was checked for a precursor of Mo, Ru or Hf, on a native oxide, or for any precursor on a layer. The SiO₂ slab isn't in its lowest form. The values here count from the slab as it was prepared, unless they say otherwise.", "definitions": "Energies are electronic ones, in eV, with no zero-point term. A binding energy, a top and a reaction energy count from the surface and the molecule apart, and are negative where they lie lower. A reaction's top is its highest saddle, or what stands in for one, and its products may lie higher still. Its barrier is that top above the whole molecule's bound state, as it's given. No barrier was searched between that state and the gas or a path's start, so the desorption barrier is taken as the binding's size. A reaction's values are those of the site where its path was followed, and its product may lie lower at another. A table of the fastest reaction's rates takes each method's own fastest at each temperature. But on a layer each reaction's way in from the gas was followed too, and gives the top where it's the harder step. A layer's loss counts from the intact layer, with any co-reactant apart. It's that of one of the better-held molecules, so a weaker one may go sooner, and the last ones later. A method that has no value for it is given r²SCAN+rVV10's in the fates. Those and the uptakes are a freshly dosed layer's, before any co-reactant. A star marks what is bound to the surface, and ·H a molecule or ligand that has taken up a hydrogen.", "rates": {"about": "Rates are by transition-state theory, from each named method's energies on r²SCAN+rVV10's structures, with a value for each temperature. The spread is the range of the methods' logarithms. rev-vdW-DF2 and optB88-vdW are close kin, so their agreement shows little. Gases are ideal, with their translation, rigid rotation, symmetry number and spin. Calculated vibrations are r²SCAN+rVV10's harmonic ones, of the whole molecule and of the surface's light atoms that it engages. A small imaginary one counts as real, and any under 50 cm⁻¹ is raised to that. Estimated vibrations come from a rule of ours, which turns a gas's rigid motions into soft vibrations and is fitted to calculated ones, so their prefactors are only typical ones. On 919 calculated states, most of them outside that fit, it misses the free energy's thermal part by 12% on average (about 13-fold in a rate at 280 °C), and by far more with bulky ligands, so it's shifted to match a like calculated state where there is one. For a bulky precursor that is bonded or reacting on an insulator's layer, that shift instead comes from fits of ours to how tightly its structure is held, made on about 4,000 calculated states. With each face left out in turn, they miss those states' thermal part by 5% on average (about threefold in a rate at 250 °C). They're less sure in the most crowded states, and at a top that is no saddle. On a conductor's layer the same fits are used, and are less sure, since they were made on insulators. They're corrected there by half of their mean miss on the clean face, for that precursor or else for others. Every site is taken to cover 0.2 nm², to match the calculated one, to ignore its neighbours and to trap each molecule that strikes it while it's empty. Desorption follows from that by detailed balance. “At once” marks a constant over kT/h, about 10¹³ s⁻¹, where this theory fails and no spread is given. A reaction's rate is how fast an unreacted site is converted for good, if that were its only reaction. A product can fall back until its by-product leaves, or until a further step uses it up, which is assumed to take a second. Only the time that a site spends unreacted is counted, unless a reaction's note says otherwise, so a rate can exceed that step's. A layer's group that leaves as a molecule counts as lost only once it's in the gas. An H atom that splits off an arriving molecule on a metal is assumed not to return. The rate includes the wait for a molecule, so it can't exceed the collisions, and methods that all reach that limit may still differ on the barrier. Tunnelling, other conformers and a weakly bound molecule's free gliding are left out, so the spread isn't the whole error. These are single steps on an ideal face, and not rates of growth.", "celsius": [150, 250, 350], "pressures_Pa": {"precursor": 10, "inhibitor": 100, "co-reactant": 100}}, "surfaces": {"Ru(0001)": {"is": "bare Ru(0001)", "work_function_eV": {"r²SCAN+rVV10": 5.15}}, "SiO₂": {"is": "amorphous SiO₂ with 4.1 OH per nm²", "note": "This is one patch of 1.5 nm² of one glass, whose sites differ from each other and from other patches'. It has strained small rings, and hollows about 5 Å deep.", "slab's_band_edges_from_the_vacuum_eV": {"r²SCAN+rVV10": {"highest_filled": -8.15, "lowest_empty": -1.93}, "HSE06-D3(BJ)": {"highest_filled": -9.09, "lowest_empty": -1.75}}}}, "precursor_on_the_clean_surfaces": {"Ru(0001)": {"cell": "1.01 nm², 64 atoms before the gas, 3×3 k-points and 540 eV", "whole_molecule": {"held_by": "9 bonds between its C and the face's Ru, 3 bonds between its O and the face's Ru and 3 bonds between its Ru and the face's Ru", "shortest_distances_Å": {"its C to the face's Ru": 2.13, "its O to the face's Ru": 2.13, "its Ru to the face's Ru": 2.76}, "its_most_stretched_bond": "C–O, by 9%", "bader_charge_of_the_bound_molecule_e": -1.49, "binding_energy_eV": {"r²SCAN+rVV10": -4.23, "rev-vdW-DF2": -3.58, "optB88-vdW": -3.28, "spread": "0.95 eV (22%)"}, "vibrations": "calculated", "desorption": {"log10_prefactor_per_second_at_250_C": 20.9, "log10_rate_constant_per_second": {"r²SCAN+rVV10": [-29.4, -19.8, -13.3], "rev-vdW-DF2": [-21.7, -13.5, -8.0], "optB88-vdW": [-18.2, -10.7, -5.6], "spread": [11.2, 9.1, 7.7]}}}, "fastest_reaction_by_r²SCAN+rVV10_at_250_C": {"equation": "Ru(chd)(CO)₃ → Ru(chd)(CO)₂* + CO*", "doubts": ["Some of these results are doubtful; see the notes after them."], "sort": "scission of its Ru–CO bond", "lengths_at_its_top_Å": {"Ru–C, parting": 2.95}, "bader_charge_of_the_gas's_atoms_at_its_end_e": -1.12, "barrier_eV": {"r²SCAN+rVV10": 0.16, "rev-vdW-DF2": 0.14, "optB88-vdW": 0.06, "spread": "0.10 eV (62%)"}, "reaction_energy_eV": {"r²SCAN+rVV10": -4.79, "rev-vdW-DF2": -4.15, "optB88-vdW": -3.99, "spread": "0.80 eV (17%)"}, "vibrations": "calculated", "log10_prefactor_per_second_at_250_C": 13.0, "notes_on_the_results": {"doubts": ["Its reaction energy is that of a lower form of the product, to which no way was calculated."]}}, "log10_rate_of_the_fastest_reaction_per_site_per_second": {"r²SCAN+rVV10": [4.2, 4.1, 4.1], "rev-vdW-DF2": [4.2, 4.1, 4.1], "optB88-vdW": [4.2, 4.2, 4.1], "spread": [0.0, 0.1, 0.0]}, "other_reactions": [{"equation": "Ru(chd)(CO)₃ → C₉H₇O₃Ru* + H*, by C–H scission", "doubts": ["Some of these results are doubtful; see the notes after them."], "r²SCAN+rVV10": {"reaction_energy_eV": -3.67}, "notes_on_the_results": {"doubts": ["Another proposed path, which might be lower, came to nothing in DFT."]}}]}, "SiO₂": {"cell": "1.45 nm², 101 atoms before the gas, 1×1 k-points and 540 eV", "whole_molecule": {"held_by": "2 hydrogen bonds between its O and the face's H", "shortest_distances_Å": {"its O to the face's H": 1.79}, "bader_charge_of_the_bound_molecule_e": 0.03, "binding_energy_eV": {"r²SCAN+rVV10": -0.96, "rev-vdW-DF2": -0.81, "optB88-vdW": -1.17, "HSE06-D3(BJ)": -1.04, "ωB97M-V": -0.96, "spread": "0.36 eV (37%)"}, "vibrations": "calculated", "desorption": {"log10_prefactor_per_second_at_250_C": 19.0, "log10_rate_constant_per_second": {"r²SCAN+rVV10": [8.9, 10.8, 12.1], "rev-vdW-DF2": [10.7, 12.3, "at once"], "optB88-vdW": [6.4, 8.8, 10.4], "HSE06-D3(BJ)": [7.9, 10.1, 11.5], "ωB97M-V": [8.9, 10.8, 12.1], "spread": [4.3, 3.5, null]}}}, "fastest_reaction_by_r²SCAN+rVV10_at_250_C": {"equation": "Ru(chd)(CO)₃ → Ru(chd)(CO)₂* + CO", "doubts": ["Some of these results are doubtful; see the notes after them."], "sort": "loss of its CO to the gas", "lengths_at_its_top_Å": {"Ru–C, parting": 3.04, "Ru–O, forming": 2.7}, "barrier_eV": {"r²SCAN+rVV10": 1.84, "rev-vdW-DF2": 1.8, "optB88-vdW": 1.75, "HSE06-D3(BJ)": 1.83, "ωB97M-V": 1.55, "spread": "0.29 eV (16%)"}, "reaction_energy_with_the_by_product_in_the_gas_eV": {"r²SCAN+rVV10": 0.91, "rev-vdW-DF2": 0.96, "optB88-vdW": 0.65, "HSE06-D3(BJ)": 0.76, "ωB97M-V": 0.55, "spread": "0.41 eV (45%)"}, "the_same_with_the_product_settled_to_a_lower_form_which_the_rates_do_not_use_eV": {"r²SCAN+rVV10": 0.72, "rev-vdW-DF2": 0.78, "optB88-vdW": 0.41, "HSE06-D3(BJ)": 0.58, "ωB97M-V": 0.39, "spread": "0.39 eV (54%)"}, "desorption_barrier_of_the_by_product_eV": {"r²SCAN+rVV10": 0.13, "rev-vdW-DF2": 0.11, "optB88-vdW": 0.16, "HSE06-D3(BJ)": 0.14, "ωB97M-V": 0.12, "spread": "0.05 eV (38%)"}, "vibrations": "calculated and estimated", "log10_prefactor_per_second_at_250_C": 14.9, "notes_on_the_results": {"doubts": ["Another proposed path, which might be lower, came to nothing in DFT."]}}, "log10_rate_of_the_fastest_reaction_per_site_per_second": {"r²SCAN+rVV10": [-8.2, -9.3, -7.9], "rev-vdW-DF2": [-10.3, -10.4, -8.8], "optB88-vdW": [-5.8, -6.6, -5.6], "HSE06-D3(BJ)": [-9.1, -8.5, -7.2], "ωB97M-V": [-7.9, -6.6, -5.6], "spread": [4.5, 3.8, 3.2]}, "other_reactions": [{"equation": "O–H* + Ru(chd)(CO)₃ → O–Ru(CO)₃(chd·H)*", "doubts": ["Its top is the highest structure on the lowest way through all that DFT's search calculated, and may be no true saddle."], "r²SCAN+rVV10": {"reaction_energy_eV": -0.69}, "notes_on_the_results": {"doubts": ["At 250 °C its product mostly falls back."]}}]}}, "inhibitor_on_the_clean_surfaces": {"Ru(0001)": {"cell": "1.01 nm², 64 atoms before the gas, 3×3 k-points and 510 eV", "whole_molecule": {"held_by": "2 bonds between its N and the face's Ru", "shortest_distances_Å": {"its N to the face's Ru": 2.3}, "its_most_stretched_bond": "Si–N, by 4%", "bader_charge_of_the_bound_molecule_e": 0.05, "binding_energy_eV": {"r²SCAN+rVV10": -2.08, "rev-vdW-DF2": -1.63, "optB88-vdW": -1.66, "spread": "0.45 eV (22%)"}, "vibrations": "calculated", "desorption": {"log10_prefactor_per_second_at_250_C": 20.5, "log10_rate_constant_per_second": {"r²SCAN+rVV10": [-3.6, 1.0, 4.1], "rev-vdW-DF2": [1.7, 5.3, 7.8], "optB88-vdW": [1.4, 5.0, 7.5], "spread": [5.3, 4.3, 3.7]}}}, "fastest_reaction_by_r²SCAN+rVV10_at_250_C": {"equation": "SiMe₂(NMe₂)₂ → C₆H₁₇N₂Si* + H*, by C–H scission", "doubts": ["Some of these results are doubtful; see the notes after them."], "sort": "scission of one of its C–H bonds", "lengths_at_its_top_Å": {"C–H, parting": 1.42}, "bader_charge_of_the_gas's_atoms_at_its_end_e": -0.55, "barrier_eV": {"r²SCAN+rVV10": 0.23, "rev-vdW-DF2": 0.26, "optB88-vdW": 0.39, "spread": "0.16 eV (70%)"}, "top_eV": {"r²SCAN+rVV10": -1.84, "rev-vdW-DF2": -1.37, "optB88-vdW": -1.27, "spread": "0.57 eV (31%)"}, "reaction_energy_eV": {"r²SCAN+rVV10": -2.75, "rev-vdW-DF2": -2.23, "optB88-vdW": -2.15, "spread": "0.60 eV (22%)"}, "vibrations": "calculated", "log10_prefactor_per_second_at_250_C": 12.3, "notes_on_the_results": {"doubts": ["Its reaction energy is that of a lower form of the product, to which no way was calculated."]}}, "log10_rate_of_the_fastest_reaction_per_site_per_second": {"r²SCAN+rVV10": [5.3, 5.3, 5.2], "rev-vdW-DF2": [5.3, 5.3, 5.2], "optB88-vdW": [5.3, 5.3, 5.2], "spread": [0.0, 0.0, 0.0]}, "other_reactions": [{"equation": "SiMe₂(NMe₂)₂ → SiMe₂(NMe₂)* + NMe₂*", "r²SCAN+rVV10": {"reaction_energy_eV": -2.41}, "notes_on_the_results": {"doubts": ["At 250 °C its product mostly falls back."]}}]}, "SiO₂": {"cell": "1.45 nm², 101 atoms before the gas, 1×1 k-points and 540 eV", "whole_molecule": {"held_by": "2 hydrogen bonds between its N and the face's H", "shortest_distances_Å": {"its N to the face's H": 1.6}, "bader_charge_of_the_bound_molecule_e": 0.17, "binding_energy_eV": {"r²SCAN+rVV10": -1.3, "rev-vdW-DF2": -1.23, "optB88-vdW": -1.45, "HSE06-D3(BJ)": -1.28, "ωB97M-V": -1.21, "spread": "0.24 eV (18%)"}, "vibrations": "calculated", "desorption": {"log10_prefactor_per_second_at_250_C": 20.2, "log10_rate_constant_per_second": {"r²SCAN+rVV10": [5.7, 8.5, 10.3], "rev-vdW-DF2": [6.5, 9.1, 10.9], "optB88-vdW": [3.9, 7.0, 9.1], "HSE06-D3(BJ)": [5.9, 8.6, 10.4], "ωB97M-V": [6.7, 9.3, 11.0], "spread": [2.8, 2.3, 1.9]}}}, "fastest_reaction_by_r²SCAN+rVV10_at_250_C": {"equation": "O–H* + SiMe₂(NMe₂)₂ → O–SiMe₂(NMe₂)* + HNMe₂", "sort": "exchange of its NMe₂ with the face's O–H", "lengths_at_its_top_Å": {"O–H, parting": 1.95, "H–N, forming": 1.02, "Si–O, forming": 2.2}, "barrier_eV": {"r²SCAN+rVV10": 0.5, "rev-vdW-DF2": 0.55, "optB88-vdW": 0.45, "HSE06-D3(BJ)": 0.6, "ωB97M-V": 0.35, "spread": "0.25 eV (50%)"}, "top_eV": {"r²SCAN+rVV10": -0.8, "rev-vdW-DF2": -0.68, "optB88-vdW": -0.99, "HSE06-D3(BJ)": -0.69, "ωB97M-V": -0.86, "spread": "0.31 eV (39%)"}, "desorption_barrier_of_the_by_product_eV": {"r²SCAN+rVV10": 0.41, "rev-vdW-DF2": 0.37, "optB88-vdW": 0.54, "HSE06-D3(BJ)": 0.41, "ωB97M-V": 0.45, "spread": "0.17 eV (41%)"}, "vibrations": "calculated", "log10_prefactor_per_second_at_250_C": 11.3}, "log10_rate_of_the_fastest_reaction_per_site_per_second": {"r²SCAN+rVV10": [3.6, 2.3, 1.4], "rev-vdW-DF2": [2.3, 1.2, 0.4], "optB88-vdW": [4.6, 4.1, 2.9], "HSE06-D3(BJ)": [2.3, 1.2, 0.4], "ωB97M-V": [4.4, 2.9, 1.8], "spread": [2.3, 2.9, 2.5]}}}, "inhibitor_layers": {"Ru(0001)": {"form": "a layer of SiC₆H₁₇N₂ from SiMe₂(NMe₂)₂, held by C–Ru and N–Ru bonds (SiMe₂(NMe₂)₂ → SiC₆H₁₇N₂* + ½ H₂)", "molecules_in_the_cell": 3, "molecules_per_nm2": 1.9, "height_Å": 5.5, "bonds_to_the_face": {"C–Ru": {"for_each_molecule": 1.7, "mean_Å": 2.22}, "N–Ru": {"for_each_molecule": 1.3, "mean_Å": 2.29}}, "share_of_the_face_hidden_from_above": 0.93, "widest_opening_from_above_Å": 1.3, "widest_opening_with_one_missing_Å": 5.4, "energy_of_adding_the_first_eV": {"r²SCAN+rVV10": -2.2, "rev-vdW-DF2": -1.79, "optB88-vdW": -1.77, "spread": "0.43 eV (20%)"}, "loss_by_heat": {"equation": "C₆H₁₇N₂Si* → CH₂* + C₅H₁₅N₂Si*", "doubts": ["Only the scission of one of each molecule's Si–C bonds was searched. Its other bonds may part far sooner.", "Some of these results are doubtful; see the notes after them."], "top_eV": {"r²SCAN+rVV10": 0.22, "rev-vdW-DF2": 0.22, "optB88-vdW": 0.38, "spread": "0.16 eV (73%)"}, "reaction_energy_eV": {"r²SCAN+rVV10": -0.59, "rev-vdW-DF2": -0.53, "optB88-vdW": -0.32, "spread": "0.27 eV (46%)"}, "vibrations": "calculated and estimated", "log10_rate_of_crossing_its_top_per_molecule_per_second": {"r²SCAN+rVV10": [10.8, 11.1, 11.4], "rev-vdW-DF2": [10.8, 11.2, 11.4], "optB88-vdW": [8.9, 9.6, 10.1], "spread": [1.9, 1.6, 1.3]}, "notes_on_the_results": {"doubts": ["By r²SCAN+rVV10 at 250 °C its product mostly falls back, so its rate of crossing is an upper limit on its decomposing by this path.", "In C₆H₁₇N₂Si* → CH₂* + C₅H₁₅N₂Si* nothing was followed to the gas. Its products were reached by no joined path, and may still lie far above their lowest places. So the molecule may decompose nearly as fast as it crosses that top.", "Its reaction energy is that of a lower form of the product, to which no way was calculated."]}}, "loss_by_H₂": {"equation": "C₆H₁₇N₂Si* + H₂ → SiMe₂(NMe₂)₂ + H*", "doubts": ["Some of these results are doubtful; see the notes after them."], "top_eV": {"r²SCAN+rVV10": 0.23, "rev-vdW-DF2": 0.31, "optB88-vdW": 0.35, "spread": "0.12 eV (52%)"}, "reaction_energy_with_the_by_product_in_the_gas_eV": {"r²SCAN+rVV10": 0.63, "rev-vdW-DF2": 0.38, "optB88-vdW": 0.56, "spread": "0.25 eV (40%)"}, "vibrations": "calculated", "log10_rate_per_molecule_per_second": {"r²SCAN+rVV10": [0.7, 1.6, 2.1], "rev-vdW-DF2": [0.1, 0.9, 1.4], "optB88-vdW": [-0.5, 0.5, 1.1], "spread": [1.2, 1.1, 1.0]}, "notes_on_the_results": {"doubts": ["The layer is crowded, in that its weakest molecule gains 1.4 eV less than a lone one in r²SCAN+rVV10. Any one molecule's loss can relieve that, so a fast loss may only thin the layer."]}}}, "SiO₂": {"form": "a layer of SiC₄H₁₂N from SiMe₂(NMe₂)₂, held by Si–O bonds, in place of some of the face's H (SiMe₂(NMe₂)₂ + H* → SiC₄H₁₂N* + C₂H₇N)", "molecules_in_the_cell": 3, "molecules_per_nm2": 2.1, "height_Å": 3.8, "bonds_to_the_face": {"Si–O": {"for_each_molecule": 1.0, "mean_Å": 1.68}}, "share_of_the_face_hidden_from_above": 0.74, "widest_opening_from_above_Å": 4.0, "widest_opening_with_one_missing_Å": 6.1, "face's_protons_left_in_the_cell": {"O–H": 3}, "energy_of_adding_the_first_eV": {"r²SCAN+rVV10": -1.47, "rev-vdW-DF2": -1.4, "optB88-vdW": -1.56, "HSE06-D3(BJ)": -1.49, "ωB97M-V": -1.41, "spread": "0.16 eV (11%)"}, "loss_by_heat": {"equation": "C₄H₁₂NOSi* + H* → C₄H₁₃NOSi", "doubts": ["Some of these results are doubtful; see the notes after them."], "top_eV": {"r²SCAN+rVV10": 2.06, "rev-vdW-DF2": 1.89, "optB88-vdW": 1.96, "HSE06-D3(BJ)": 2.03, "ωB97M-V": 2.03, "spread": "0.17 eV (8%)"}, "reaction_energy_with_the_by_product_in_the_gas_eV": {"r²SCAN+rVV10": 2.52, "rev-vdW-DF2": 2.26, "optB88-vdW": 2.59, "HSE06-D3(BJ)": 2.54, "ωB97M-V": 2.56, "spread": "0.33 eV (13%)"}, "vibrations": "calculated", "log10_rate_per_molecule_per_second": {"r²SCAN+rVV10": [-11.2, -6.6, -3.4], "rev-vdW-DF2": [-9.2, -4.9, -2.0], "optB88-vdW": [-10.5, -5.7, -2.6], "HSE06-D3(BJ)": [-10.9, -6.3, -3.2], "ωB97M-V": [-10.9, -6.3, -3.2], "spread": [2.0, 1.7, 1.4]}, "notes_on_the_results": {"doubts": ["Another proposed path, which might be lower, came to nothing in DFT.", "A path with a saddle 0.22 eV lower was passed over, for its poorer product or its other stages.", "The layer is crowded, in that its weakest molecule gains 0.5 eV less than a lone one in r²SCAN+rVV10. Any one molecule's loss can relieve that, so a fast loss may only thin the layer."]}}, "loss_by_H₂": {"equation": "C₄H₁₂NSi* + H₂ → C₄H₁₃NSi + H*", "doubts": ["Some of these results are doubtful; see the notes after them."], "top_eV": {"r²SCAN+rVV10": 2.58, "rev-vdW-DF2": 2.46, "optB88-vdW": 2.59, "HSE06-D3(BJ)": 2.54, "ωB97M-V": 2.76, "spread": "0.30 eV (12%)"}, "reaction_energy_with_the_by_product_in_the_gas_eV": {"r²SCAN+rVV10": 1.38, "rev-vdW-DF2": 1.21, "optB88-vdW": 1.52, "HSE06-D3(BJ)": 1.34, "ωB97M-V": 1.49, "spread": "0.31 eV (22%)"}, "vibrations": "calculated", "log10_rate_per_molecule_per_second": {"r²SCAN+rVV10": [-27.7, -21.8, -17.7], "rev-vdW-DF2": [-26.4, -20.7, -16.8], "optB88-vdW": [-27.9, -21.9, -17.8], "HSE06-D3(BJ)": [-27.3, -21.4, -17.4], "ωB97M-V": [-30.0, -23.6, -19.2], "spread": [3.6, 2.9, 2.4]}, "notes_on_the_results": {"doubts": ["The layer is crowded, in that its weakest molecule gains 0.5 eV less than a lone one in r²SCAN+rVV10. Any one molecule's loss can relieve that, so a fast loss may only thin the layer."]}}}}, "precursor_on_a_full_layer": {"Ru(0001)": {"note": "These take the layer as given, though r²SCAN+rVV10 doesn't show it to stay at 150 or 250 or 350 °C.", "cell": "1.57 nm², with 178 atoms in the slab and its layer, 2×2 k-points and a cutoff of 540 eV", "whole_molecule": {"held_by": "no bond or hydrogen bond, going by distances", "shortest_distances_Å": {"its H to an inhibitor's H": 2.21}, "height_of_its_Ru_above_the_undisturbed_layer's_highest_heavy_atom_Å": 1.9, "bader_charge_of_the_bound_molecule_e": -0.03, "binding_energy_eV": {"r²SCAN+rVV10": -0.59, "rev-vdW-DF2": -0.49, "optB88-vdW": -0.72, "spread": "0.23 eV (39%)"}, "vibrations": "estimated", "desorption": {"log10_rate_constant_per_second": {"r²SCAN+rVV10": [12.3, "at once", "at once"], "rev-vdW-DF2": ["at once", "at once", "at once"], "optB88-vdW": [10.8, 12.2, "at once"]}}}, "fastest_reaction_by_r²SCAN+rVV10_at_250_C": {"equation": "Ru(chd)(CO)₃ → C₉H₇O₃Ru* + H*, by C–H scission", "doubts": ["Its product was made from a whole precursor that had reached the metal, by moving one H atom, and no path to that form was searched.", "Some of these results are doubtful; see the notes after them."], "sort": "scission of one of its C–H bonds", "lengths_at_its_top_Å": {"C–H, parting": 1.57}, "barrier_eV": {"r²SCAN+rVV10": 0.99, "rev-vdW-DF2": 1.13, "optB88-vdW": 1.25, "spread": "0.26 eV (26%)"}, "vibrations": "estimated", "log10_prefactor_per_second_at_250_C": 12.1, "notes_on_the_results": {"doubts": ["Its saddle wasn't followed down to the reactants and the products.", "The search moved inhibitors by up to 4.2 Å across the face, and the energies include that. No barrier to those moves was calculated, so the layer may block more than this shows."]}}, "log10_rate_of_the_fastest_reaction_per_site_per_second": {"r²SCAN+rVV10": [-5.8, -5.1, -4.6], "rev-vdW-DF2": [-8.8, -7.6, -6.6], "optB88-vdW": [-5.6, -4.9, -4.5], "spread": [3.2, 2.7, 2.1]}, "notes_on_the_results": {"doubts": ["The whole precursor binds more strongly once it has entered between the inhibitors, which is listed as a reaction."]}}, "SiO₂": {"cell": "1.45 nm², with 152 atoms in the slab and its layer, 1×1 k-points and a cutoff of 540 eV", "whole_molecule": {"held_by": "no bond or hydrogen bond, going by distances", "shortest_distances_Å": {"its O to an inhibitor's H": 2.49}, "height_of_its_Ru_above_the_undisturbed_layer's_highest_heavy_atom_Å": 1.3, "bader_charge_of_the_bound_molecule_e": -0.02, "binding_energy_eV": {"r²SCAN+rVV10": -0.74, "rev-vdW-DF2": -0.68, "optB88-vdW": -0.99, "HSE06-D3(BJ)": -0.79, "ωB97M-V": -0.81, "spread": "0.31 eV (42%)"}, "vibrations": "estimated", "desorption": {"log10_prefactor_per_second_at_250_C": 18.1, "log10_rate_constant_per_second": {"r²SCAN+rVV10": [10.6, 12.1, 13.0], "rev-vdW-DF2": [11.2, 12.6, "at once"], "optB88-vdW": [7.6, 9.6, 10.9], "HSE06-D3(BJ)": [10.0, 11.6, 12.6], "ωB97M-V": [9.7, 11.3, 12.4], "spread": [3.6, 3.0, null]}}}, "fastest_reaction_by_r²SCAN+rVV10_at_250_C": {"equation": "[C₄H₁₂NSi]* + Ru(chd)(CO)₃ → [C₄H₁₂NSi]Ru(chd)(CO)₂* + CO, where the inhibitor's group is in square brackets", "doubts": ["Some of these results are doubtful; see the notes after them."], "sort": "an attack at a lone pair of the inhibitor's N", "lengths_at_its_top_Å": {"Ru–C, parting": 2.9, "Ru–N, forming": 2.91}, "barrier_eV": {"r²SCAN+rVV10": 1.96, "rev-vdW-DF2": 1.95, "optB88-vdW": 2.01, "HSE06-D3(BJ)": 2.08, "ωB97M-V": 1.89, "spread": "0.19 eV (10%)"}, "reaction_energy_with_the_by_product_in_the_gas_eV": {"r²SCAN+rVV10": 0.73, "rev-vdW-DF2": 0.78, "optB88-vdW": 0.58, "HSE06-D3(BJ)": 0.74, "ωB97M-V": 0.4, "spread": "0.38 eV (52%)"}, "desorption_barrier_of_the_by_product_eV": {"r²SCAN+rVV10": 0.12, "rev-vdW-DF2": 0.11, "optB88-vdW": 0.16, "HSE06-D3(BJ)": 0.13, "ωB97M-V": 0.11, "spread": "0.05 eV (42%)"}, "vibrations": "estimated", "log10_prefactor_per_second_at_250_C": 13.0, "notes_on_the_results": {"doubts": ["Its saddle wasn't followed down to the reactants and the products."]}}, "log10_rate_of_the_fastest_reaction_per_site_per_second": {"r²SCAN+rVV10": [-16.5, -13.6, -11.6], "rev-vdW-DF2": [-17.1, -14.1, -12.0], "optB88-vdW": [-14.1, -11.6, -9.9], "HSE06-D3(BJ)": [-17.4, -14.3, -12.2], "ωB97M-V": [-14.8, -12.2, -10.4], "spread": [3.3, 2.7, 2.3]}, "other_reactions": [{"equation": "Ru(chd)(CO)₃ → Ru(chd)(CO)₂* + CO", "r²SCAN+rVV10": {"reaction_energy_with_the_by_product_in_the_gas_eV": 1.26}}]}}, "precursor_on_a_layer_with_one_molecule_missing": {"Ru(0001)": {"note": "These take the layer as given, though r²SCAN+rVV10 doesn't show it to stay at 150 or 250 or 350 °C.", "cell": "1.57 nm², with 152 atoms in the slab and its layer, 2×2 k-points and a cutoff of 540 eV", "not_searched": ["No further reaction was searched, since in the learned potential the precursor reacts freely with the face itself."], "whole_molecule": {"held_by": "bonding of its C to the face's Ru, bonding of its Ru to the face's Ru and bonding of its O to the face's Ru", "shortest_distances_Å": {"its C to the face's Ru": 2.02}, "height_of_its_Ru_above_the_undisturbed_layer's_highest_heavy_atom_Å": -2.4, "bader_charge_of_the_bound_molecule_e": -1.83, "binding_energy_eV": {"r²SCAN+rVV10": -3.84, "rev-vdW-DF2": -3.21, "optB88-vdW": -3.03, "spread": "0.81 eV (21%)"}, "vibrations": "estimated", "desorption": {"log10_prefactor_per_second_at_250_C": 21.0, "log10_rate_constant_per_second": {"r²SCAN+rVV10": [-23.9, -15.3, -9.5], "rev-vdW-DF2": [-16.4, -9.2, -4.4], "optB88-vdW": [-14.3, -7.5, -2.9], "spread": [9.6, 7.8, 6.6]}}}, "fastest_reaction_by_r²SCAN+rVV10_at_250_C": {"equation": "Ru(chd)(CO)₃ → Ru(chd)(CO)₂* + CO*", "doubts": ["Some of these results are doubtful; see the notes after them."], "sort": "scission of its Ru–CO bond", "lengths_at_its_top_Å": {"Ru–C, parting": 2.45}, "barrier_eV": {"r²SCAN+rVV10": 0.01, "rev-vdW-DF2": 0.02, "optB88-vdW": 0.01, "spread": "0.01 eV"}, "top_eV": {"r²SCAN+rVV10": -3.83, "rev-vdW-DF2": -3.19, "optB88-vdW": -3.02, "spread": "0.81 eV (21%)"}, "reaction_energy_eV": {"r²SCAN+rVV10": -4.01, "rev-vdW-DF2": -3.4, "optB88-vdW": -3.29, "spread": "0.72 eV (18%)"}, "vibrations": "estimated", "log10_prefactor_per_second_at_250_C": 12.8, "notes_on_the_results": {"doubts": ["By r²SCAN+rVV10 at 250 °C its product mostly falls back, so its rate rests on the assumed further step, and would be higher if that is quicker, as when its parts move apart on the metal or one of them desorbs.", "Its saddle wasn't followed down to the reactants and the products."]}}, "log10_rate_of_the_fastest_reaction_per_site_per_second": {"r²SCAN+rVV10": [2.3, 1.9, 1.7], "rev-vdW-DF2": [2.6, 2.2, 1.9], "optB88-vdW": [3.4, 2.8, 2.4], "spread": [1.1, 0.9, 0.7]}}, "SiO₂": {"cell": "1.45 nm², with 135 atoms in the slab and its layer, 1×1 k-points and a cutoff of 540 eV", "whole_molecule": {"held_by": "no bond or hydrogen bond, going by distances", "shortest_distances_Å": {"its H to an inhibitor's H": 2.08}, "height_of_its_Ru_above_the_undisturbed_layer's_highest_heavy_atom_Å": 0.6, "bader_charge_of_the_bound_molecule_e": 0.0, "binding_energy_eV": {"r²SCAN+rVV10": -0.71, "rev-vdW-DF2": -0.63, "optB88-vdW": -0.93, "HSE06-D3(BJ)": -0.75, "ωB97M-V": -0.77, "spread": "0.30 eV (42%)"}, "vibrations": "estimated", "desorption": {"log10_prefactor_per_second_at_250_C": 18.1, "log10_rate_constant_per_second": {"r²SCAN+rVV10": [10.9, 12.3, "at once"], "rev-vdW-DF2": [11.8, "at once", "at once"], "optB88-vdW": [8.3, 10.1, 11.4], "HSE06-D3(BJ)": [10.4, 11.9, 12.9], "ωB97M-V": [10.2, 11.7, 12.7], "spread": [3.5, null, null]}}}, "fastest_reaction_by_r²SCAN+rVV10_at_250_C": {"equation": "Ru(chd)(CO)₃ → Ru(chd)(CO)₂* + CO", "sort": "loss of its CO to the gas", "lengths_at_its_top_Å": {"Ru–C, parting": 3.37, "Ru–O, forming": 3.1}, "barrier_eV": {"r²SCAN+rVV10": 1.68, "rev-vdW-DF2": 1.65, "optB88-vdW": 1.52, "HSE06-D3(BJ)": 1.6, "ωB97M-V": 1.42, "spread": "0.26 eV (15%)"}, "top_eV": {"r²SCAN+rVV10": 0.97, "rev-vdW-DF2": 1.02, "optB88-vdW": 0.58, "HSE06-D3(BJ)": 0.84, "ωB97M-V": 0.65, "spread": "0.44 eV (45%)"}, "reaction_energy_with_the_by_product_in_the_gas_eV": {"r²SCAN+rVV10": 0.95, "rev-vdW-DF2": 1.05, "optB88-vdW": 0.67, "HSE06-D3(BJ)": 0.89, "ωB97M-V": 0.58, "spread": "0.47 eV (49%)"}, "desorption_barrier_of_the_by_product_eV": {"r²SCAN+rVV10": 0.27, "rev-vdW-DF2": 0.23, "optB88-vdW": 0.32, "HSE06-D3(BJ)": 0.27, "ωB97M-V": 0.25, "spread": "0.09 eV (33%)"}, "vibrations": "calculated and estimated", "log10_prefactor_per_second_at_250_C": 14.5, "notes_on_the_results": {"doubts": ["The search met a form of the layer that lies 0.30 eV below the one that it was given, and its energies count from that."]}}, "log10_rate_of_the_fastest_reaction_per_site_per_second": {"r²SCAN+rVV10": [-12.0, -9.6, -8.0], "rev-vdW-DF2": [-12.6, -10.2, -8.5], "optB88-vdW": [-7.4, -6.0, -5.0], "HSE06-D3(BJ)": [-10.5, -8.5, -7.1], "ωB97M-V": [-8.2, -6.6, -5.4], "spread": [5.2, 4.2, 3.5]}, "other_reactions": [{"equation": "O–H* + Ru(chd)(CO)₃ → O–Ru(CO)₃(chd·H)*", "doubts": ["Some of these results are doubtful; see the notes after them."], "r²SCAN+rVV10": {"reaction_energy_eV": -0.16}, "notes_on_the_results": {"doubts": ["At 250 °C its product mostly falls back.", "Its saddle wasn't followed down to the reactants and the products.", "The search met a form of the layer that lies 0.30 eV below the one that it was given, and its energies count from that."]}}, {"equation": "[C₄H₁₂NSi]* + Ru(chd)(CO)₃ → [C₄H₁₂NSi]Ru(chd)(CO)₂* + CO, where the inhibitor's group is in square brackets", "doubts": ["Some of these results are doubtful; see the notes after them."], "r²SCAN+rVV10": {"reaction_energy_with_the_by_product_in_the_gas_eV": 0.75}, "notes_on_the_results": {"doubts": ["Its saddle wasn't followed down to the reactants and the products.", "The search met a form of the layer that lies 0.30 eV below the one that it was given, and its energies count from that."]}}], "notes_on_the_results": {"doubts": ["The search met a form of the layer that lies 0.30 eV below the one that it was given, and its energies count from that."]}}}, "comparison": {"about": "These are calculated steps on ideal slabs, and no forecast of whether or where a film grows, even where the methods agree. A rule that we built on such steps called 22 of 50 published cases of selective deposition rightly (44%), where always saying “no selectivity” gets 25. What follows comes from the same states as the rates above. The precursor's uptake is how often an empty site gains it for at least a second. Where the bound molecule stays that long, every collision is assumed to count, less any that a calculated saddle before that state turns back. Otherwise it's the collisions times the chance of its likeliest reaction that leaves its central atom there. It has a range where a product can fall back or carry that atom off, or where the whole molecule, if it ignored its neighbours, would fill most sites but leaves within a second, as the further step that uses that state up takes a second or no time. Where r²SCAN+rVV10 has a by-product leave within that second, its calculated exit is the further step, and gives no range. By our own criterion the inhibitor stays where a lone molecule takes the layer's form within 100 s at 100 Pa, and then can't return to the gas within a second. A form that loses an H to a metal, or an acidic one to a bare metallic nitride's N or a metal's adsorbed O (whose hop to the metal is assumed), stays instead unless it's over 0.2 eV uphill in free energy, with that H adsorbed or gone as H₂ at 0.1 Pa, and always where we lack the H's energy. The layer is then taken to be complete, unless heat removes one of its molecules, or takes one over the top of a scission on a metal (other than a β hydrogen's), within a second, which may only thin it, and the precursor then has no rate. Nor has it where a form that wouldn't last crosses such a top, or loses one of two fragments other than H, sooner than it returns to the gas. Otherwise, where no form stays the surface is taken to be clean, though a few molecules may still break there, and where only another form does, whose layer wasn't calculated, the precursor has no rate. A layer is full by our own cut-off on what a further molecule gains, and a missing molecule's site is as it was before the inhibitor came. Further bonds, cross-links and reactions of a molecule's leftover ligands are left out, and only a few sorts of loss were searched. A form that has given off a by-product is assumed not to return, though on a hydroxylated oxide it might, by taking a neighbouring OH's proton.", "the_inhibitor's_fate": {"Ru(0001)": {"note": "These leave out a possible way of decomposing, which wasn't searched.", "r²SCAN+rVV10": ["thins or decomposes", "thins or decomposes", "thins or decomposes"], "rev-vdW-DF2": ["thins or decomposes", "thins or decomposes", "thins or decomposes"], "optB88-vdW": ["thins or decomposes", "thins or decomposes", "thins or decomposes"]}, "SiO₂": {"r²SCAN+rVV10": ["stays", "stays", "stays"], "rev-vdW-DF2": ["stays", "stays", "stays"], "optB88-vdW": ["stays", "stays", "stays"], "HSE06-D3(BJ)": ["stays", "stays", "stays"], "ωB97M-V": ["stays", "stays", "stays"]}}, "log10_of_the_precursor's_uptake_on_Ru(0001)_over_that_on_SiO₂": {"without the inhibitor": {"r²SCAN+rVV10": ["4.6 to 12.4", "4.8 to 13.5", "4.9 to 12.0"], "rev-vdW-DF2": ["5.1 to 14.5", "5.2 to 14.6", "5.3 to 12.9"], "optB88-vdW": ["1.5 to 10.0", "2.3 to 10.7", "2.8 to 9.7"], "spread": [4.5, 3.9, 3.2]}}, "at_250_C": {"the inhibitor": "By r²SCAN+rVV10, on Ru(0001) the inhibitor thins or decomposes, and on SiO₂ it stays. On Ru(0001) heat breaks up a better-held molecule of the layer in very roughly 10^-11 s (C₆H₁₇N₂Si* → CH₂* + C₅H₁₅N₂Si*, -0.6 eV), though its fragments may rejoin. What that leaves can differ from the calculated gap. On Ru(0001) H₂ removes a better-held molecule of the layer in about 10^-2 s (C₆H₁₇N₂Si* + H₂ → SiMe₂(NMe₂)₂ + H*, +0.6 eV), which may only thin it, as it's crowded. What that leaves can differ from the calculated gap. On SiO₂ one more molecule would still lower the free energy, by up to 0.5 eV, so a real layer may be denser, and may block better. On SiO₂ each of its molecules keeps a reactive group on its Si, whose further reactions are left out.", "without the inhibitor": "By r²SCAN+rVV10, on Ru(0001) the precursor binds by 4.2 eV and stays, and is assumed to be taken up at every collision, which is an upper limit, as any barrier on its way in is left out. On SiO₂ the precursor is taken up by reacting (Ru(chd)(CO)₃ → Ru(chd)(CO)₂* + CO), at about 10^-9 s⁻¹, or at very roughly 10^-1 s⁻¹ if the product of another path (O–H* + Ru(chd)(CO)₃ → O–Ru(CO)₃(chd·H)*), which can fall back, is used up at once. On SiO₂ that reaction may have an easier way than the one that is given, so the rate may be too low. Its calculated uptake is at least tenfold faster on Ru(0001) by all 3 methods."}}, "run_times": {"about": "Measured hours of all the calculations that this pair draws on, most of which other records share. A card is a GPU.", "programs": ["dft", "dft", "PET-MAD-S 1.6.0", "dft-python", "simple-dftd3 1.7"], "r²SCAN+rVV10": {"core_hours": 1821.86}, "rev-vdW-DF2": {"core_hours": 216.02}, "optB88-vdW": {"core_hours": 238.06}, "HSE06-D3(BJ)": {"core_hours": 40.89, "card_hours": 0.11}, "ωB97M-V": {"core_hours": 42.66, "card_hours": 0.4}, "searches, and other runs": {"core_hours": 746.99, "card_hours": 0.29}}}